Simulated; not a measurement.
{"formula": "SrSbS2F", "space_group": "P-1", "property": "point defect", "of": {"defect": "Tb on Sr's site", "site": ["Sr", "2i", 0.2318, 0.4792, 0.106]}, "method": {"name": "r²SCAN+rVV10 supercell at one k-point, searched from several starting structures in PBEsol, corrected for its size, and set against HSE06's band edges, with the 4f electrons of Tb held in the core, as many as Tb³⁺ has", "program": "VASP 6.6.1, with our DFT code for the band edges and the permittivity, and pydefect 0.10.1 for the correction", "known_error": "This sort of defect wasn't checked systematically, but donors' levels deeper than 0.1 eV were 0.4 eV from measured ones on average, and anion vacancies' 0.6 eV; any level at which the 4f shell of Tb gains or loses an electron is missing, and so is any charge that needs one; formation energies were 0.5 eV off for Schottky and Frenkel pairs, nearly all in halides, and a like calculation of neutral oxygen vacancies was 0.8 eV off."}, "notes": ["Charges from +1 to −1 were calculated, in a supercell of 80 atoms whose images lie 11.7 Å apart. There, at one mean-value k-point, away from Γ, VASP relaxed twelve defect structures with PBEsol, and then, with r²SCAN+rVV10, the best at each charge that the defect held. A relaxation stops, often at its first step in the second functional, once it is predicted to gain under 4 meV more in the first or 8 meV in the second, and that gain is counted. One that runs out of steps may have up to 50 meV left. The size correction (after Kumagai and Oba) uses a static permittivity of 10.0 to 14.3 by axis. Of two sites it is on the one that is lowest at a charge of +1, by 0.00 eV in PBEsol. Its other charges were started only there, and on another site its levels may differ.", "The competing phases have Tb only as trivalent, so a real phase with another valence could raise the defect's least cost.", "The 4f electrons of Tb are held in the core, so any band edge, level or trapping that they would bring is left out.", "This Tb has its usual valence at a charge of +1, so at −1 the last electrons may be trapped on the host's atoms beside it. Only the nearest neighbours are listed, so longer bonds may be left out.", "The remaining notes are on the crystal's structure and ground state.", "The gap in r²SCAN+rVV10 is typically 20 to 30% too narrow, by our tests."], "caution": "Some of these results are doubtful; see the notes after them.", "values": {"host_band_gap_eV": 2.06, "stable_charges": [1], "further_charges_may_be_stable": true, "transition_levels": [], "formation_energy_with_fermi_level_at_valence_band_top_eV": {"+1": -1.64}, "formation_energy_with_fermi_level_in_mid_gap_eV": -0.61, "growth_for_these_energies": {"favours_the_defect": "most", "chemical_potentials_from_elements_at_0_K_eV": {"Tb": -5.49, "Sr": -4.64}, "in_equilibrium_with": ["elemental Sb", "solid Sb₂S₃ from the Materials Project", "solid TbSF from the Materials Project"]}}, "structure": {"cell": {"a": 5.785, "b": 5.857, "c": 13.34, "alpha": 85.58, "beta": 86.12, "gamma": 89.84}, "sites": [["Sr", "2i", 0.2318, 0.4792, 0.106], ["Sr", "2i", 0.2682, 0.0162, 0.8939], ["Sb", "2i", 0.2295, 0.9635, 0.3688], ["Sb", "2i", 0.2735, 0.5975, 0.6318], ["S", "2i", 0.1599, 0.3813, 0.3772], ["S", "2i", 0.2186, 0.9615, 0.1909], ["S", "2i", 0.2809, 0.5278, 0.8093], ["S", "2i", 0.335, 0.0203, 0.6291], ["F", "2i", 0.0001, 0.2489, 0.9993], ["F", "2i", 0.5, 0.2516, 0.9992]], "relaxed_in": "r²SCAN+rVV10", "starting_structure": "a calculated one from the Open Quantum Materials Database"}, "ground_state": {"method": "r²SCAN+rVV10", "program": "our DFT code", "energy_above_hull_meV_per_atom": 0, "magnetic_order": "none"}, "notes_on_the_results": {"notes": ["Aligned by the mean electrostatic potential, HSE06's valence-band top lies 0.31 eV below r²SCAN+rVV10's, and its conduction-band bottom 0.16 eV above r²SCAN+rVV10's, whose gap is 1.59 eV with the supercell's settings. These values leave out spin–orbit coupling, which hardly changes the ground state's gap. Unless it is said below, a deep level stays put while those edges move, so its depth changes by that edge's shift.", "At a charge of +1, it has 4 F at 2.27 Å and 4 S at 2.98 to 3.02 Å, where Sr had 4 F at 2.49 Å and 4 S at 3.10 to 3.15 Å. At a charge of −1, it has 4 F at 2.30 Å and 4 S at 2.87 to 3.03 Å, where Sr had 4 F at 2.49 Å and 4 S at 3.10 to 3.15 Å, and one S atom has moved 0.8 Å off its site.", "At a charge of −1, but for the move of the conduction-band bottom to HSE06's, electrons are bound hardly more deeply than in the perfect crystal, if at all, and may lie on the host. So that charge isn't counted. Whether a charge more negative than +1 is stable isn't known, since that turns on an energy that this method can't give.", "These numbers aren't settled, and are only for information. With the Fermi level at the valence-band top, the formation energy came out at 2.19 eV at a charge of −1. Counted from the valence-band top, the runs put the level (+1/−1) at 1.92 eV.", "F₂ is taken as no richer than at 1000 K and 1 bar, and all else is at 0 K. With the Fermi level less than 1.64 eV above the valence-band top its energy is below zero, so it would form until it had pushed the Fermi level back."]}, "run_times": {"this_property": ["Our DFT code, r²SCAN single point (20 atoms, 24 k-points): 19 s on 4 vCPUs (AMD EPYC).", "Our DFT code, r²SCAN single point (20 atoms, 100 k-points): 16 s on 16 vCPUs (AMD EPYC).", "Our DFT code, r²SCAN single point with band energies, 3 runs (20 atoms, 24 k-points): from 8 s (bands at 15 k-points) to 13 s (bands at 70 k-points) on 16 vCPUs (AMD EPYC), summing to 33 s.", "Our DFT code, HSE06 single point with band energies (20 atoms, 24 k-points, bands at 3 k-points): 2.0 min on 32 vCPUs (Intel Xeon).", "Our DFT code, r²SCAN single point with band energies (20 atoms, 50 k-points, bands at 4 k-points): 13 s on 16 vCPUs (Intel Xeon).", "Our DFT code, r²SCAN DFPT Γ-point phonons, permittivity and Born charges with their ground state (20 atoms, 36 k-points, further k-points of its own for the field's response): 4.0 min on 16 vCPUs (Intel Xeon).", "pydefect, finite-size charge corrections, 11 runs: 2 to 3 s each on 4 vCPUs, summing to 23 s.", "Its runs, timed or not, include those on the perfect crystal, and any on an element, but not those behind its hull of competing phases."]}}